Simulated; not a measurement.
{"property": "XPS core-level shifts at a defect", "host": "bulk 2H-MoS₂", "formula": "MoS2", "space_group": "P6_3/mmc", "defect": "F on a site of S next to Se on a site of S", "symbol": "F_S–Se_S(+1)", "charge": 1, "series": ["Core-level shifts of F in bulk 2H-MoS₂", "Core-level shifts of Se in bulk 2H-MoS₂", "Core-level shifts of the host's atoms around a guest on a site of S next to Se on a site of S in bulk 2H-MoS₂"], "method": "Every value is calculated by DFT, and not measured, in the plane-wave PAW program VASP 6.6.1. The cell has 120 sites, on the measured lattice (Physical Review B 65, 0921051, 2002), with one mean-value k-point, a cutoff of 410 eV and the PAW files F, Mo_sv, S_GW and Se_GW. The start is the lowest state of this charge in an earlier search of many sites, shapes and spins, in r²SCAN and HSE06. Its relaxation is in the meta-GGA r²SCAN, as a closed shell. That state's bonds, charges and core levels are used to choose at most three atoms, within 5.5 Å of the defect. On that structure, r²SCAN, the screened hybrid HSE06 and the GGA PBEsol give each one's binding energy as the difference of two total energies (ΔSCF), without and with a whole core hole. Its electron leaves the cell, the valence electrons relax, and the atoms and the other core electrons are held. The hole has no spin, and there is no spin–orbit coupling. Such an energy holds a constant of the PAW file, so only its shift is given, from a reference in the same supercell. Our own code aligns each cell with the perfect one by its far atoms' core levels, and takes out the potential of a charged defect's images, as Kumagai and Oba's point charges (Phys. Rev. B 89, 195205) in the crystal's calculated static permittivity. Bader charges are from critic2, with the smooth valence density summed in the whole density's basins, so they can differ from all-electron ones. The warm-ups start from neutral atoms' density, which in a charged cell draws a harmless warning from VASP's mixer (BRMIX).", "definitions": "A positive shift is to a higher binding energy. It's that between two peaks of one sample, with one Fermi level, in the limit of few defects. A defect that moves the Fermi level also moves all the peaks together, which isn't counted. A charged defect's own potential is counted, with no screening by free carriers or by a nearby defect of the other sign. The initial-state part is from the Kohn–Sham core level in the ground state, and the screening part is the rest, which is negative where the electrons screen the hole better than at the reference. The final state is the one that an SCF with a closed shell reached, and there are no satellites, widths or intensities. Few atoms lie beside a dilute defect, so a shift doesn't show that its peak could be seen. A small v is a vacancy.", "lab_check": "This method missed its lab check, whose mark was a mean miss of 25%. On 36 shifts of a host's atom with one or two known bonds changed, r²SCAN's mean miss was 0.63 eV, or 56% of the measured shifts' mean size (59% in HSE06 and 52% in PBEsol). Of the 34 that were measured at 0.3 eV or more, it gave 33 the right sign and 1 almost no shift, but it gave the smaller shift of Si–H in silicon the wrong sign. All are lines of O, C, Si, Ge or As, so no metal's line was checked, and none was measured at a lone defect in a bulk crystal. They are of the same bond at a surface, at an interface or in a film, where its strain, screening and charge differ. Our shift was too large in 13 of the 14 where our defect was charged (mostly O–H), and too small in 15 of the 22 where it was neutral. On 6 shifts between two forms of a guest, mostly in heavily doped or implanted samples, r²SCAN's mean miss was 2.55 eV (89%), with every sign right. Most of that miss is from two shifts in SiO₂ between forms of opposite charge, which it made about 2.5 times too large.", "known_error": "In our tests in r²SCAN, a cell about twice as large moved 35 shifts at 16 charged defects by a mean 0.02 eV (1.5% of their mean size) and at most 0.08, and 12 shifts at 6 neutral ones by a mean 0.04 eV (6%) and at most 0.15, at a deep defect in silicon. A cutoff of 600 eV with harder PAW files for the light elements moved 20 shifts by a mean 0.01 eV (0.7%). Like atoms' core levels in the perfect cells differ by up to 0.04 eV, and mostly by under 0.01, so a shift of under 0.1 eV means little. Searching 61 defects again, with three times the random moves, found a lower state at 7 of their 183 stable charges (4%).", "notes": ["In our test on one pair of gas molecules, the frozen core of this PAW file for Mo made the Mo 3d shift 7% larger than all-electron ΔSCF's in PySCF."], "lines": [{"line": "F 1s", "atom": "F1", "which": "the defect's own F", "neighbours_in_r²SCAN": "3 Mo at 2.21 Å and 1 S at 2.80 Å", "Bader_charge_in_r²SCAN_e": -0.71, "against": "the line of F_S(-1) in the same crystal", "note": "With the hole the lowest empty level lies only 0.17 eV in PBEsol above the highest filled one, at this k-point, and the far atoms feel only part of the charge that they do of a hole in the perfect crystal (50% in PBEsol). So some charge may have fallen towards that hole, or another final state may lie close by, and this shift is less sure.", "shift_eV": {"r²SCAN": 2.56, "HSE06": 2.67, "PBEsol": 2.48}, "agreement_between_methods": "The three methods agree on the sign. They span 0.19 eV, or 7% of their mean size.", "parts_in_r²SCAN_eV": {"initial_state": 2.46, "screening": 0.1}, "alignment_and_images_included_in_r²SCAN_eV": 0.5, "reference_sites_in_r²SCAN": [{"neighbours": "2 Mo at 2.16 Å and 2 S at 2.80 Å", "Bader_charge_e": -0.73}]}, {"line": "Se 3d", "atom": "Se2", "which": "the defect's own Se", "neighbours_in_r²SCAN": "3 Mo at 2.51 to 2.53 Å, 6 S at 3.15 to 3.24 Å and 1 F at 3.18 Å", "Bader_charge_in_r²SCAN_e": -0.4, "against": "the line of Se_S(0) in the same crystal", "shift_eV": {"r²SCAN": 0.41, "HSE06": 0.42, "PBEsol": 0.39}, "agreement_between_methods": "The three methods agree on the sign. They span 0.03 eV, or 7% of their mean size.", "parts_in_r²SCAN_eV": {"initial_state": 0.41, "screening": 0.0}, "alignment_and_images_included_in_r²SCAN_eV": 0.19, "reference_sites_in_r²SCAN": [{"neighbours": "3 Mo at 2.52 Å and 7 S at 3.19 to 3.23 Å", "Bader_charge_e": -0.41}]}, {"line": "Mo 3d", "atom": "Mo4", "which": "the Mo whose bonds the defect changes most, or one of several such, which is on or near a site of its own, 2.2 Å from the nearest part of the defect", "neighbours_in_r²SCAN": "1 F at 2.21 Å, 4 S at 2.38 to 2.39 Å and 1 Se at 2.51 Å", "Bader_charge_in_r²SCAN_e": 1.27, "against": "the line of Mo in the perfect crystal", "shift_eV": {"r²SCAN": 0.61, "HSE06": 0.65, "PBEsol": 0.58}, "agreement_between_methods": "The three methods agree on the sign. They span 0.07 eV, or 11% of their mean size.", "parts_in_r²SCAN_eV": {"initial_state": 0.69, "screening": -0.08}, "alignment_and_images_included_in_r²SCAN_eV": 0.2, "reference_sites_in_r²SCAN": [{"neighbours": "6 S at 2.40 Å", "Bader_charge_e": 1.26}]}], "structure_in_r²SCAN": {"shape": "One F lies 0.33 Å from a 3-fold site of S, with 3 Mo at 2.21 Å and 1 S at 2.80 Å. One Se lies on a 3-fold site of S, with 3 Mo at 2.51 to 2.53 Å, 6 S at 3.15 to 3.24 Å and 1 F at 3.18 Å. Those two atoms are 3.18 Å apart.", "largest_force_eV_per_Å": 0.02, "triplet_above_the_closed_shell_at_this_structure_and_k_point_eV": 1.03, "nearest_and_most_shifted_atoms": {"columns": "atom, x, y and z (Å from the defect's middle), Bader charge (e), and initial-state shift (eV; F 1s, Mo 3d, S 2p and Se 3d) from its own site in the perfect crystal, or for one of the defect's own atoms from its reference", "rows": ["F1 -1.573 -0.001 0.241 -0.71 +2.46", "Se2 1.573 0.001 -0.241 -0.40 +0.41", "Mo3 -3.140 0.909 1.498 +1.32 +0.72", "Mo4 -0.001 0.919 1.486 +1.27 +0.69", "Mo5 -1.560 -1.828 1.493 +1.31 +0.72", "Mo6 1.587 -1.838 1.474 +1.21 +0.35", "Mo7 3.208 0.926 1.449 +1.22 +0.33", "S8 -1.560 -0.004 3.045 -0.62 +0.43", "S9 -4.692 0.002 -0.075 -0.62 +0.39", "S10 -3.133 2.710 -0.076 -0.62 +0.40", "S11 0.003 2.724 -0.082 -0.62 +0.43", "S12 -3.125 -2.724 -0.074 -0.62 +0.40", "S13 -0.003 -2.739 -0.078 -0.62 +0.43", "S14 3.189 -2.747 -0.077 -0.63 +0.32", "S15 3.203 2.757 -0.100 -0.62 +0.33", "S16 4.795 -0.002 -0.093 -0.62 +0.32", "S17 1.605 0.024 2.996 -0.61 +0.49", "S18 -3.118 -2.755 3.036 -0.60 +0.48", "S19 -3.164 2.726 3.037 -0.60 +0.48", "S20 0.045 2.726 3.031 -0.60 +0.48", "S21 0.001 -2.757 3.033 -0.60 +0.48"]}, "references": {"F_S(-1)": "One F lies 0.46 Å from a 3-fold site of S, with 2 Mo at 2.16 Å and 2 S at 2.80 Å.", "Se_S(0)": "One Se lies on a 3-fold site of S, with 3 Mo at 2.52 Å and 7 S at 3.19 to 3.23 Å."}, "primitive_cell_Å": ["3.1690 0.0000 0.0000", "-1.5845 2.7444 0.0000", "0.0000 0.0000 12.3240"], "supercell_matrix": [[4, 0, 0], [0, -1, -1], [3, 5, 0]], "nearest_image_Å": 12.7}, "run_times": ["r²SCAN relaxation in VASP, with core levels and a triplet's single point, 3 runs (120 atoms): 530 to 773 s each on 16 vCPUs (AMD EPYC, Intel Xeon).", "r²SCAN relaxation of the perfect cell in VASP, with core levels (120 atoms): 295 s on 16 vCPUs (AMD EPYC).", "r²SCAN single point in VASP, and its Bader charges in critic2, 4 runs (120 atoms): 239 to 639 s each on 16 vCPUs (AMD EPYC).", "r²SCAN single points without a core hole and with each, in VASP, from a semilocal warm-up, 5 runs (120 atoms): 505 to 877 s each on 16 vCPUs (AMD EPYC, Intel Xeon).", "HSE06 single point without a core hole, in VASP, from a semilocal warm-up, 4 runs (120 atoms): 966 to 1,520 s each on 16 vCPUs (AMD EPYC, Intel Xeon).", "HSE06 single point with a core hole, in VASP, from a semilocal warm-up, 7 runs (120 atoms): 1,243 to 1,817 s each on 16 vCPUs (AMD EPYC, Intel Xeon).", "PBEsol single points without a core hole and with each, in VASP, from a semilocal warm-up, 5 runs (120 atoms): 191 to 1,880 s each on 16 vCPUs (AMD EPYC, Intel Xeon).", "PBEsol single point without a core hole, in VASP, from a semilocal warm-up (120 atoms): 118 s on 16 vCPUs (AMD EPYC)."]}